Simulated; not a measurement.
{"title": "the first reaction of Cl• near the Si–Si chain bond of (*Si)(*SiH)₂SiCl, on Si(110), with one H on each top Si atom", "sort": "an etchant's first reaction at a bond", "process": "chemical etching, by neutral molecules or atoms in a vacuum, with no ions, light or solvent", "equation": "the surface + Cl(g) → Cl (on the site's own Si49), with the surface's Si46–Si49 parted", "notation": "A star marks an atom that is bound to the rest of the solid, a dot a dangling bond, and (g) one molecule or atom in the gas.", "surface": "Si(110), with one H on each top Si atom. On the reacting Si atom, Cl took the place of H.", "molecules": ["Cl, chlorine atom"], "method": {"slab": "The slab was cut from the bulk crystal, with 5 atomic layers and an H-capped back. The lowest layer and its H are held. For this record DFT relaxed all but the 24 held atoms of the slab's 84 (Si₆₀H₂₃Cl), in a periodic cell of 11.53 by 10.87 Å at 90° (1.25 nm²) that is 27.5 Å high.", "dft": "Plane-wave PAW DFT in our DFT code, with a cutoff of 510 eV (around which the plane waves fade out), a 2×2 mesh of k-points shifted from Γ by 0.5 and 0.5 of a step, Gaussian smearing of 0.01 eV and a dipole correction. Each gas is one molecule in a box, at the same cutoff. Structures were converged on r²SCAN+rVV10's own forces, to 0.03 eV/Å unless a doubt says otherwise, by our optimiser, in which a learned potential only chooses the next point. Each energy is then a single point with a search for lower electronic states, magnetic ones included. The values in HSE06-D3(BJ), rev-vdW-DF2 and RPBE are such single points on r²SCAN+rVV10's structures, and not those methods' own minima or saddles. RPBE has no dispersion term, so can put a state that dispersion binds, as it does a large adsorbed molecule, far too high. VASP 6.6.1 repeated r²SCAN+rVV10's single points, with its own PAW datasets and a cutoff of 600 eV.", "search": "Paths were searched with the potential PET-MAD (PET-MAD-S 1.6, learned from r²SCAN without spin), with D3(BJ) added. From 3 choices of reacting atoms it relaxed 80 poses with the bonds half made, tried to climb from 3 of them to saddles, and drove the bonds from 10 other starts, and found 4 paths, repeats included. The choices were of these sorts: at the reacting atom; at its neighbour. One of the lowest paths was then tried in DFT. A lower path, or another reaction altogether, may exist. Any barrier between the gas and the path's start wasn't searched for in DFT. Beside those counts, a second search from 23 new starts, with another learned potential, offered DFT one further path. Paths that begin after some other reaction were refused. That was so for 6 of the first search's tries, so another reaction may come first.", "clusters": "A value “on a cluster” is the slab's in HSE06-D3(BJ), plus the named method's less HSE06-D3(BJ)'s on H15Cl2Si7, which is cut from each structure around the reacting atoms, with H on its 13 cut bonds. A gas is its own cluster. Those runs are our DFT code's, all-electron and scalar-relativistic, with the functionals in x2c-TZVPPall with added diffuse functions, and with no counterpoise correction. CCSD(T) is on restricted Hartree–Fock orbitals, with a frozen core and frozen natural orbitals, in x2c-TZVPPall, and MP2 adds the step to x2c-QZVPPall with diffuse functions, without extrapolating. Whatever the cluster leaves out, such as most of a molecule's binding by dispersion, stays the hybrid's. As a test of the cut, the change from r²SCAN+rVV10 to HSE06-D3(BJ) in the reaction energy differs by 0.04 eV between cluster and slab, or 2% of that value.", "zero_point_terms": "They are harmonic, from the vibrations of 8 atoms at and around the reacting bonds, with all the others held.", "warnings": "The optimiser's points go through the program's interface for dynamics, which can warn of a trajectory's energy whenever the search jumps to an unrelated structure. A real change of electronic state at a given structure shows against its single point, and is then listed as a doubt."}, "known_errors": ["For five abstractions of H from silanes and germane by H or Br atoms in the gas, whose measured activation energies are 0.03 to 0.22 eV, r²SCAN+rVV10 and HSE06-D3(BJ) gave no barrier, and CCSD(T) on r²SCAN+rVV10's paths was 67% too low, so all missed our mark. The highest step of one atom's removal didn't predict the measured activation energies of eight whole etches of Si and SiO₂, and missed our mark. Three of those, all by halogens or their atoms, had a stage for which no path to a stable product was found, and the other five were off by 0.8 eV on average (about 80%).", "In a random 44 steps with a whole barrier, a harder search from another seed moved that by a mean 0.04 eV (3%), and lowered no highest saddle by over 0.05 eV, but in two it found only a barrier 0.3 or 0.5 eV (5 or 48%) higher. Of eight with a partial or stray path, it lowered one by 1.05 eV (75% of those barriers' mean). Of 11 with no barrier, it gave a saddle in one. ", "Energies are electronic ones, extrapolated to no smearing, with no zero-point, thermal or entropy terms and no spin–orbit coupling. They hold for this slab and coverage, and the slab's size wasn't varied for this case.", "Only this bond was searched, so the etchant may react more easily at another. "], "doubts": ["Semilocal DFT spreads an unpaired electron too widely, which usually lowers a radical's barriers, and can remove them.", "Spin–orbit coupling is left out. It lowers a free halogen atom more than a bound one, so energies from the gas are too low, slightly for Cl and most for I.", "Some of these results are doubtful; see the notes after them."], "reacting_bonds": {"mechanism_searched": "A search for the cleavage of just this bond found no path from the whole etchant and surface. So this one asked only for the radical's binding to either of its atoms, and the equation tells what followed.", "how_the_search_began": "at the reacting atom", "bonds_to_form": ["Si49–Cl85"]}, "outcome": "No barrier was found along this path. DFT followed it downhill to the reacted state. It starts 0.38 eV below the reactants apart, with the gas's nearest atom 3.5 Å from one of the surface's.", "values": [{"quantity": "barrier from the path's start to its end", "definition": "No saddle was found, in r²SCAN+rVV10. The other methods didn't test that.", "eV": {"r²SCAN+rVV10": 0.0}}, {"quantity": "reaction energy", "definition": "The energy of the path's end less that of the reactants apart. It's negative where the step releases energy. The product is the minimum in which this path ends, and may not be the lowest.", "eV": {"r²SCAN+rVV10": -1.73, "CCSD(T) on a cluster": -1.51, "HSE06-D3(BJ)": -1.66, "rev-vdW-DF2": -1.7, "RPBE": -1.37, "ωB97M-V on a cluster": -1.67, "r²SCAN+rVV10 in VASP": -1.7}, "agreement": "The slab's 3 methods with dispersion agree on the sign, and span 0.07 eV, or 4% of r²SCAN+rVV10's value. RPBE, without dispersion, has the same sign as r²SCAN+rVV10.", "zero_point_term_to_add_eV": {"r²SCAN+rVV10": 0.03}}], "states": {"about": "All of these are r²SCAN+rVV10's, unless a key names another method. An atom's number is its place in the cell, and a bonded neighbour is any atom within about 1.3 times the sum of the covalent radii, which at a saddle can be a mere contact. Energies count from the surface before the step, with any arriving gas far away. Stiff vibrations are the harmonic ones above 1300 cm⁻¹, of the atoms around the reacting bonds alone. Bader's charges are left out where their basins were doubtful, and on a slab with covalent bonds between like atoms, where their signs can mislead. Löwdin's are on another scale, and are too positive by the electrons that their orbitals miss, as their mean shows. Atoms' moments are Hirshfeld's. A slab's gap and edges are those of the whole thin slab at its k-points, surface states and underside included, so they aren't the material's own. Those points omit Γ, so they can overstate even the slab's gap, and serve only to compare states. The dipole is the whole cell's, and is positive where its positive end is on top.", "in_order": [{"state": "the surface before the step", "is": "a minimum", "stiff_vibrations_per_cm": [2154, 2155], "bonded_neighbours_Å": {"Si49": "Cl84 2.09, Si56 2.34, Si58 2.34, Si46 2.35"}, "loewdin_charges_e": {"Si49": 0.37, "mean of all atoms": 0.04}, "gap_eV": {"r²SCAN+rVV10": 2.07, "HSE06-D3(BJ)": 2.51}, "band_edges_from_the_vacuum_eV": {"r²SCAN+rVV10": {"highest_filled": -5.46, "lowest_empty": -3.39}, "HSE06-D3(BJ)": {"highest_filled": -5.7, "lowest_empty": -3.19}}, "dipole_e_Å": -0.11}, {"state": "the arriving gas", "is": "an atom of Cl", "bonded_neighbours_Å": {"Cl85": "none"}, "loewdin_charges_e": {"Cl85": 0.01, "mean of all atoms": 0.01}, "moments_muB": {"molecule": 1.0, "Cl85": 1.0}}, {"state": "the path's start", "is": "no minimum, but the point from which DFT's free relaxation began, as the potential's search placed it", "energy_eV": -0.38, "lengths_Å": {"Si49–Cl85": 4.41}}, {"state": "the path's end", "is": "a minimum", "energy_eV": -1.73, "lengths_Å": {"Si49–Cl85": 2.08}, "stiff_vibrations_per_cm": [2149, 2150], "bonded_neighbours_Å": {"Si49": "Cl84 2.07, Cl85 2.08, Si56 2.36, Si58 2.36", "Cl85": "Si49 2.08"}, "loewdin_charges_e": {"Si49": 0.65, "Cl85": -0.24, "mean of all atoms": 0.04}, "moments_muB": {"cell": -1.0, "Si46": -0.52}, "gap_eV": {"r²SCAN+rVV10": 1.13, "HSE06-D3(BJ)": 1.48}, "dipole_e_Å": -0.23, "other_bonds_since_the_reactants": "Si46–Si49 parted"}]}, "structures": {"about": "Positions in Å of the reacting groups and the atoms that hold them, with the vacuum along +z. The minima and saddles are r²SCAN+rVV10's. The slab is periodic in its plane, so two bonded atoms may be printed a cell apart.", "the path's start": "Si46 5.77 2.72 13.00; Si49 5.77 4.14 14.89; Si56 3.83 5.46 14.90; Si58 7.70 5.46 14.89; Cl84 5.77 3.02 16.63; Cl85 5.76 5.79 18.98", "the path's end": "Si46 5.77 2.67 12.89; Si49 5.77 4.94 15.95; Si56 3.72 5.61 14.98; Si58 7.81 5.61 14.98; Cl84 5.77 2.91 16.37; Cl85 5.77 5.85 17.81"}, "notes_on_the_results": {"doubts": ["By the path's end, Si46–Si49 parted too. The search didn't ask for that, and the energies include it."]}, "run_times": ["r²SCAN+rVV10 relaxation in our DFT code, with the learned potential PET-MAD choosing the steps, 6 runs (84 to 85 atoms): 39 to 1,243 s each on 16 vCPUs (AMD EPYC, Intel Xeon).", "r²SCAN+rVV10 single point in our DFT code, with a search for lower electronic states, 8 runs (84 to 85 atoms): 88 to 508 s each on 16 vCPUs (AMD EPYC, Intel Xeon, Intel Xeon 6975P-C).", "search for the step's paths with the learned potential PET-MAD and D3(BJ), 2 runs (85 atoms): 365 to 1,339 s each on 16 vCPUs (AMD EPYC).", "starts for a second search with the learned potential PET-MAD and D3(BJ), 2 runs (85 atoms): 132 to 139 s each on 8 vCPUs (AMD EPYC, Intel Xeon).", "searches for saddles and their ends with a learned potential, and not DFT, 2 runs (85 atoms): 128 to 177 s each on one shared H100.", "search for the lowest product with the learned potential PET-MAD and D3(BJ) (85 atoms): 165 s on 16 vCPUs (AMD EPYC).", "r²SCAN+rVV10 relaxation of a molecule in our DFT code, with the learned potential PET-MAD choosing the steps (1 atoms): 75 s on 8 vCPUs (AMD EPYC).", "r²SCAN+rVV10 single point of a molecule in our DFT code, with a search for lower electronic states (1 atoms): 127 s on 8 vCPUs (AMD EPYC).", "rev-vdW-DF2 single point of a molecule in our DFT code, with a search for lower electronic states (1 atoms): 102 s on 8 vCPUs (AMD EPYC).", "RPBE single point of a molecule in our DFT code, with a search for lower electronic states (1 atoms): 35 s on 8 vCPUs (AMD EPYC).", "HSE06-D3(BJ) single point of a molecule in our DFT code, with a search for lower electronic states (1 atoms): 33 s on 8 vCPUs (AMD EPYC).", "rev-vdW-DF2 single point in our DFT code, with a search for lower electronic states, 4 runs (84 to 85 atoms): 55 to 105 s each on 16 vCPUs (AMD EPYC, Intel Xeon, Intel Xeon 6975P-C).", "RPBE single point in our DFT code, with a search for lower electronic states, 4 runs (84 to 85 atoms): 32 to 93 s each on 16 vCPUs (AMD EPYC, Intel Xeon).", "HSE06-D3(BJ) single point in our DFT code, with a search for lower electronic states, 4 runs (84 to 85 atoms): 13 to 16 s each on one H100.", "r²SCAN+rVV10 force constants by finite differences in our DFT code, 4 runs (84 to 85 atoms): 346 to 1,288 s each on 16 vCPUs (AMD EPYC, AMD EPYC 9755, Intel Xeon).", "r²SCAN+rVV10 force constants by finite differences in our DFT code (1 atoms): 80 s on 8 vCPUs (AMD EPYC).", "single points on a second search's paths with the learned potential PET-MAD and D3(BJ) (85 atoms): 39 s on 4 vCPUs (AMD EPYC).", "r²SCAN+rVV10 search for saddles and their ends in our DFT code, with the learned potential PET-MAD choosing the steps (85 atoms): 1,138 s on 16 vCPUs (Intel Xeon).", "single points of a molecule or a capped cluster in HSE06-D3(BJ), ωB97M-V, r²SCAN+rVV10, in a triple-zeta basis, in our DFT code, 3 runs (1 to 24 atoms): 4 to 57 s each on 8 vCPUs (AMD EPYC, AMD EPYC 9755, Intel Xeon).", "CCSD(T) of a molecule or a capped cluster in a triple-zeta basis, with MP2 in a quadruple-zeta one, in our DFT code (23 atoms): 487 s on 16 vCPUs (Intel Xeon).", "CCSD(T) of a molecule or a capped cluster in a triple-zeta basis, with MP2 in a quadruple-zeta one, in our DFT code (1 atoms): 3 s on 8 vCPUs (AMD EPYC).", "CCSD(T) of a molecule or a capped cluster in a triple-zeta basis, with MP2 in a quadruple-zeta one, in our DFT code (24 atoms): 400 s on 32 vCPUs (AMD EPYC 9755).", "search for open lines to the bond with the learned potential PET-MAD and D3(BJ) (85 atoms): 434 s on 16 vCPUs (AMD EPYC).", "search for an intact product with the learned potential PET-MAD and D3(BJ) (85 atoms): 387 s on 16 vCPUs (AMD EPYC)."]}